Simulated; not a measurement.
{"material": "amorphous Si₆₄Zr₁₇Ca₁₀Al₉ oxynitride with 28% N", "nominal_atomic_percent": {"Al": 3.43, "Ca": 3.81, "N": 17.34, "O": 44.59, "Si": 24.36, "Zr": 6.47}, "how_its_cells_were_made": "The learned potential PET-MAD-S 1.6 cooled 6 melts of about 101 atoms (starting temperature 3400 to 4300 K) at 74 to 95 K/ps, with its pressure corrected to DFT's, to 45% of their starting temperature, and then to 300 K in a few ps. VASP, in r²SCAN+rVV10 without spin, then relaxed each glass's atoms and volume at 0 K. Springs kept the hot anions from pairing. So fast a quench leaves more disorder than a real glass has, and the composition may really crystallise or unmix.", "cell": "Number 1 of 6. One cell's values scatter about the glass's.", "atoms_in_the_cell": {"Al": 3, "Ca": 4, "N": 17, "O": 43, "Si": 24, "Zr": 6}, "structure": {"method": "A learned potential's quench, last relaxed in r²SCAN+rVV10 by our DFT code.", "cubic_cell_side_angstrom": 10.691, "positions_angstrom": {"Al": [[2.38, 1.91, 5.97], [7.06, 0.98, 9.05], [1.15, 2.82, 2.21]], "Ca": [[2.43, 6.94, 7.59], [10.66, 7.64, 1.8], [6.06, 7.22, 8.7], [9.97, 1.49, 6.52]], "N": [[5.29, 0.5, 8.56], [4.84, 9.74, 6.0], [4.49, 0.11, 3.19], [3.91, 2.89, 2.25], [3.81, 10.35, 0.21], [7.48, 2.57, 2.36], [10.14, 2.66, 1.58], [1.83, 1.22, 2.78], [7.19, 5.59, 2.3], [4.03, 2.7, 10.02], [5.73, 4.09, 4.09], [9.7, 1.23, 3.95], [3.6, 2.51, 4.69], [3.84, 7.56, 9.98], [7.81, 8.26, 7.47], [3.11, 5.28, 3.82], [6.11, 1.02, 0.22]], "O": [[2.73, 8.02, 5.54], [5.62, 4.84, 9.04], [7.02, 2.7, 8.52], [0.21, 0.62, 10.44], [9.75, 3.83, 6.74], [0.62, 5.27, 8.35], [3.99, 5.11, 0.79], [6.8, 9.62, 4.1], [6.18, 1.23, 5.2], [4.65, 7.09, 6.98], [5.75, 8.83, 1.69], [1.84, 3.61, 0.75], [8.69, 3.91, 3.88], [3.31, 9.39, 8.26], [10.4, 3.04, 9.6], [9.28, 8.84, 5.3], [9.24, 6.26, 6.26], [3.1, 5.1, 9.12], [7.57, 4.33, 10.68], [3.15, 8.6, 2.12], [9.73, 8.99, 0.28], [1.17, 0.73, 5.32], [7.23, 4.2, 6.21], [8.42, 8.23, 2.49], [7.37, 7.09, 0.07], [1.63, 6.26, 0.29], [8.22, 0.48, 7.62], [0.83, 3.78, 3.64], [1.26, 5.25, 5.87], [1.49, 9.02, 10.05], [8.04, 0.07, 1.84], [0.92, 6.54, 3.58], [7.59, 9.83, 9.52], [1.31, 2.88, 6.96], [3.21, 0.97, 7.07], [4.8, 7.65, 4.24], [0.21, 9.7, 3.27], [10.11, 9.64, 8.47], [8.11, 5.2, 8.36], [9.59, 5.79, 0.69], [8.44, 1.57, 10.51], [7.28, 7.09, 5.03], [4.25, 3.55, 7.26]], "Si": [[4.24, 3.93, 8.8], [8.52, 4.92, 6.79], [8.42, 7.68, 6.05], [0.65, 0.51, 3.79], [4.39, 8.12, 5.8], [8.47, 9.62, 8.12], [0.05, 9.76, 9.98], [3.14, 9.09, 9.88], [7.16, 4.1, 3.16], [7.12, 4.16, 9.14], [3.51, 3.53, 0.75], [0.6, 4.31, 7.03], [9.12, 2.56, 3.0], [4.23, 10.53, 7.45], [5.56, 10.54, 4.61], [1.45, 5.11, 4.22], [4.1, 3.9, 3.68], [10.01, 1.95, 0.04], [3.19, 6.15, 10.48], [7.37, 1.43, 1.15], [4.68, 0.99, 10.09], [3.45, 1.51, 3.22], [4.33, 9.71, 1.78], [7.92, 5.72, 0.78]], "Zr": [[5.67, 3.0, 5.91], [0.33, 4.8, 10.33], [7.63, 9.08, 0.67], [2.8, 7.38, 3.63], [8.82, 9.95, 3.7], [6.64, 7.4, 3.27]]}}, "density": {"method": "The volume that VASP's r²SCAN+rVV10 gave after the learned potential's quench.", "known_error": "It was 4% from the measured density (root mean square) in 45 oxide glasses and dense films.", "g_per_cm3": 3.25}, "thermal_conductivity": {"method": "Calculated by the harmonic theory of Allen and Feldman, in r²SCAN+rVV10 without spin, by our plane-wave PAW DFT code. That relaxed the cell's atoms again at its volume, to 0.003 eV/Å, and found its force constants by perturbation theory, at 500 eV and Γ. They were interpolated to 4×4×4 wavevectors, with the long-ranged forces of the Born charges. A mode's diffusivity sums its couplings to the others by the heat flux, and we gave that sum's delta function a Gaussian's standard deviation of 1.5 meV, which is four spacings of the lower half of the modes. The modes have Bose–Einstein statistics, and the structure is frozen at every temperature. Anharmonicity, the long free paths of sound waves, any electrons' heat and a film's interfaces are left out.", "known_error": "It usually reads low, and it failed its check on films. For about 55 bulk oxide glasses at room temperature, it gave a median 0.8 of the measured value, and 0.65 to 1.1 for eight in ten. About a quarter of those were measured as diffusivities, which we multiplied by our own heat capacities. For 19 oxide and nitride films the median was 0.8 too, but that range was 0.5 to 1.6, and it predicted the changes between one laboratory's films no better than assuming none. In–Zn and In–Ga–Zn oxides read 0.45 to 0.75, and no oxide of Hf or Zr could be checked. Other temperatures are nearly unchecked, and the cold values can be much lower still, as Si₃N₄'s was at 100 K.", "at_300_k_w_per_m_k": 0.898, "along_x_y_and_z_at_300_k_w_per_m_k": [0.943, 0.897, 0.855], "by_temperature_w_per_m_k": {"100 K": 0.422, "150 K": 0.603, "200 K": 0.732, "250 K": 0.827, "300 K": 0.898, "400 K": 0.996, "500 K": 1.06, "600 K": 1.09}}, "dielectric_response": {"method": "Perturbation theory in r²SCAN+rVV10 by our DFT code, on a shifted 2×2×2 mesh, with the ions' part from the harmonic modes at Γ. One soft mode can dominate that part in a cell.", "known_error": "These weren't themselves checked against measurements. In 356 oxide cells both constants were a median 2% above those of a method in VASP, whose static constant erred by about 25% against measured oxides. That one was 1.6 to 1.8 times too high for five of nine films with much La or Zr, and only 0.4 to 0.6 of the four highest measured constants, those of Nb₂O₅, SrTa₂O₆, LaLuO₃ and a bismuth borate.", "electronic_dielectric_constant": 3.26, "static_dielectric_constant": 9.27, "mean_born_charges_e": {"Al": 2.79, "Ca": 2.5, "N": -2.3, "O": -1.98, "Si": 3.26, "Zr": 4.63}}, "run_times": ["r²SCAN+rVV10 relaxation, perturbation theory with a field and Allen–Feldman sums in our DFT code (97 atoms): 357 s on 16 vCPUs (AMD EPYC)."]}